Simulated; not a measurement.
{"formula": "EuAlSn", "space_group": "P6_3/mmc", "property": "electric field gradients and quadrupole couplings", "method": {"name": "r²SCAN", "program": "dft", "known_error": "In our tests on 74 crystals, none a known magnet or with a U, 83 quadrupole couplings lay typically 10% from the measured ones, but small ones can be far off, and in four salts with nearly degenerate d orbitals Fe's Mössbauer splittings were mostly 1.6 to 3 times too large."}, "notes": ["The gradients are for atoms at rest. Vzz is the tensor's principal value of largest size. A coupling is the size of eQVzz/h, for the isotope's tabulated quadrupole moment Q (Stone, IAEA, INDC(NDS)-0833, 2021). A site's number counts its element's sites in the structure's order.", "Spin–orbit coupling is left out, which can move the gradients at and beside Eu and Sn. In our tests it moved some heavy elements' by next to nothing, and Bi's in Bi₂Se₃ by over half.", "We haven't compared a gradient at Eu with measurement, so the known error doesn't cover it.", "The gradients are those of the magnetic state, whose order, uneven filling of the orbitals or slight distortion can give a site a gradient or an asymmetry that the structure's symmetry forbids. Where it makes a site's atoms differ, the largest is given. An NQR line leaves out the hyperfine field of that order, which would split it.", "The remaining notes are on the crystal's structure and ground state.", "r²SCAN puts Eu's filled 4f levels too high, which narrows the gap of a compound of divalent Eu or closes it, and its volume can be 5% too small.", "r²SCAN can choose the wrong magnetic order in a metal."], "caution": "Some of these results are doubtful; see the notes after them.", "values": {"sites": {"Eu1": {"Vzz_1e21_V_per_m2": 2.47, "asymmetry": 0.0, "isotope": "151Eu", "quadrupole_coupling_size_MHz": 54.0, "highest_NQR_line_MHz": 16.2}, "Eu2": {"Vzz_1e21_V_per_m2": 3.77, "asymmetry": 0.0, "isotope": "151Eu", "quadrupole_coupling_size_MHz": 82.4, "highest_NQR_line_MHz": 24.7}, "Al": {"Vzz_1e21_V_per_m2": 1.08, "asymmetry": 0.0, "Vzz_axis": "along c", "isotope": "27Al", "quadrupole_coupling_size_MHz": 3.81, "highest_NQR_line_MHz": 1.14}, "Sn": {"Vzz_1e21_V_per_m2": -7.97, "asymmetry": 0.0}}}, "structure": {"cell": {"a": 4.58, "c": 17.695}, "sites": [["Eu", "2a", 0, 0, 0], ["Eu", "2b", 0, 0, 0.25], ["Al", "4f", "1/3", "2/3", 0.1595], ["Sn", "4f", "1/3", "2/3", 0.6165]], "relaxed_in": "r²SCAN", "starting_structure": "a guess, made by putting other elements into another crystal's structure, and relaxing or resizing it with learned potentials"}, "ground_state": {"method": "r²SCAN", "program": "dft", "energy_above_hull_meV_per_atom": 0, "magnetic_order": "ferromagnetic", "kind_of_order_is_decided_in_this_method": false}, "notes_on_the_results": {"notes": ["By Löwdin's projections, Al's p orbital along the axis of Vzz holds 0.68 electrons, and the two across it 0.69 each on average. These counts move charge from anions to cations, so they compare only between sites with like neighbours, and to about 0.03 electron. In our tests an imbalance of under 0.2 electron followed the gradient poorly.", "At Eu1, Eu2 and Sn, a coarser mesh of k-points may change the gradient by up to a quarter, or by 0.04 × 10²¹ V/m² where it is small.", "The remaining notes are on the crystal's structure and ground state.", "Learned potentials relaxed some other structures of this formula and put them higher, and DFT didn't calculate them, so one may still be lower.", "The magnetic order is undecided, since the lowest states are too close to rank with confidence.", "Spin–orbit coupling takes the ground state's density of states at the Fermi level from 0.20 to 0.33 per eV per atom."]}, "run_times": {"this_property": ["r²SCAN single point with electric field gradients, 2 runs (12 atoms, spin-polarised): 17 s (363 k-points) and 29 s (784 k-points) on 16 vCPUs (AMD EPYC).", "r²SCAN single point (12 atoms, 432 k-points, spin-polarised): 19 s on 16 vCPUs (AMD EPYC).", "Together these used 17 vCPU-minutes."]}}